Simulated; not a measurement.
{"title": "BH₃(g) → BH₂* + H*, at the two atoms of one dimer (bare Si and bare Si) on otherwise Cl-covered Si(001)-2×1", "sort": "dissociative adsorption", "process": "epitaxy on Si from the vapour, or its doping, pretreatment or contamination", "equation": "BH₃(g) → BH₂* + H*", "surface": "Cl-covered Si(001)-2×1: rows of dimers, eight to a cell. Each dangling bond bears Cl, except at the reacting site. The site is the two atoms of one dimer (Si and Si), which are bare. What it costs to uncover a site isn't counted. In the equation, * marks a group on the surface.", "molecules": ["borane"], "series": [{"series": "dissociative adsorption, as the cover of the other sites changes (reaction: BH₃(g) → BH₂* + H*; crystal: Si; face: (001)-2×1; at the two atoms of one dimer (bare Si and bare Si))", "what_changes": "the cover of the other sites", "here": "Cl"}, {"series": "dissociative adsorption, as the reaction changes (crystal: Si; face: (001)-2×1; cover of the other sites: Cl; at the two atoms of one dimer (bare Si and bare Si))", "what_changes": "the reaction", "here": "BH₃(g) → BH₂* + H*"}, {"series": "dissociative adsorption, as the crystal changes (reaction: BH₃(g) → BH₂* + H*; face: (001)-2×1; cover of the other sites: Cl; site: the two atoms of one dimer)", "what_changes": "the crystal", "here": "Si, at the two atoms of one dimer (bare Si and bare Si)"}], "method": {"slab": "The slab has 7 atomic layers, and was built at the bulk's r²SCAN+rVV10 lattice constants. Its lowest two layers are held, as is the underside's ending of H. The top's reconstruction and cover were chosen, and weren't tested against others. For this record DFT relaxed all but the 64 held atoms of the slab's 158 (Si₁₁₂H₃₂Cl₁₄), in a periodic cell of 15.37 by 15.37 Å at 90° (2.36 nm²) that is 25 Å high.", "dft": "Plane-wave PAW DFT in our DFT code, with a cutoff of 510 eV (around which the plane waves fade out), the single k-point (0.25, 0.25), Gaussian smearing of 0.02 eV and a dipole correction. Each gas is one molecule in a box, at the same cutoff. Structures were converged on r²SCAN+rVV10's own forces, to 0.03 eV/Å unless a doubt says otherwise, by our optimiser, in which a learned potential only chooses the next point. Each energy is then a single point with a search for lower electronic states, magnetic ones included. The values in HSE06-D3(BJ), rev-vdW-DF2 and RPBE are such single points on r²SCAN+rVV10's structures, and not those methods' own minima or saddles. RPBE has no dispersion term, so can put a state that dispersion binds, as it does a large adsorbed molecule, far too high.", "search": "Paths were searched with the potential PET-MAD (PET-MAD-S 1.6, learned from r²SCAN without spin), with D3(BJ) added. From 2 choices of reacting atoms it relaxed 107 poses with the bonds half made, tried to climb from 13 of them to saddles, and drove the bonds from 10 other starts, and found 13 paths, repeats included. 3 of the lowest paths were then tried in DFT. The record gives one that runs downhill from the gas if there is one, and otherwise the lowest, preferring those without side reactions. Each saddle has a negative curvature in DFT, and was followed down on both sides. A lower path, or another reaction altogether, may exist. Any barrier between the gas and the path's start wasn't searched for in DFT.", "clusters": "A value “on a cluster” is the slab's in HSE06-D3(BJ), plus the named method's less HSE06-D3(BJ)'s on H15BSi9, which is cut from each structure around the reacting atoms, with H on its 12 cut bonds. A gas is its own cluster. Those runs are our DFT code's, all-electron and scalar-relativistic, with the functionals in x2c-TZVPPall with added diffuse functions, and with no counterpoise correction. CCSD(T) is on restricted Hartree–Fock orbitals, with a frozen core and frozen natural orbitals, in x2c-TZVPPall, and MP2 adds the step to x2c-QZVPPall with diffuse functions, without extrapolating. Whatever the cluster leaves out, such as most of a molecule's binding by dispersion, stays the hybrid's. As a test of the cut, the change from r²SCAN+rVV10 to HSE06-D3(BJ) in the reaction energy differs by 0.04 eV between cluster and slab, or 2% of that value.", "zero_point_terms": "They are harmonic, from the vibrations of 10 atoms at and around the reacting bonds, with all the others held. Each is for r²SCAN+rVV10's own states, and needn't suit a method whose value is between others.", "warnings": "The optimiser's points go through the program's interface for dynamics, which can warn of a trajectory's energy whenever the search jumps to an unrelated structure. A real change of electronic state at a given structure shows against its single point, and is then listed as a doubt."}, "known_errors": ["This sort of step missed our check against measurements. Against 3 measured activation energies of hydrides' and HCl's sticking on Si(001) and Ge(001), with zero-point terms added and the lowest of our mechanisms for each, r²SCAN+rVV10 was off by 0.33 eV on average (98% of their mean size), and too low in each. On the same structures the error was 0.26 eV (77%) in HSE06-D3(BJ), 0.21 eV (62%) in rev-vdW-DF2, 0.19 eV (57%) in RPBE. An apparent activation energy of sticking is only a rough measure of the saddle's energy from the gas.", "In 94 random steps of this kind, a second search with two to four times the tries found a path more than 0.1 eV lower, or one with no barrier, in 6, where barriers averaged 1.0 eV. Six slower ones hadn't ended, and neither search can find a mechanism that wasn't among its routes.", "On our structures, mostly of non-metals, VASP's single points repeated 133 of r²SCAN+rVV10's barriers to 0.008 eV on average (1% of their mean size), and 159 reaction energies to 0.012 eV (1%). A finer k-mesh moved such values by under 0.01 eV on average (under 1%), and by 0.17 eV at most.", "Energies are electronic ones, extrapolated to no smearing, with no zero-point, thermal or entropy terms and no spin–orbit coupling. They hold for this slab and coverage, and the slab's size wasn't varied for this case."], "doubts": ["Some of these results are doubtful; see the notes after them."], "reacting_bonds": {"site_and_mechanism": "BH₂ goes to a surface Si atom and H to the other", "bonds_to_form": ["B159–Si12", "H160–Si11"], "bonds_to_break": ["B159–H160"]}, "outcome": "One saddle was found on the path.", "values": [{"quantity": "barrier, for a later part of the step", "definition": "The energy of the saddle less that of the path's start.", "eV": {"r²SCAN+rVV10": 0.04, "CCSD(T) on a cluster": -0.02, "HSE06-D3(BJ)": 0.04, "rev-vdW-DF2": 0.03, "RPBE": 0.04, "ωB97M-V on a cluster": -0.01}, "agreement": "The slab's 3 methods with dispersion span 0.01 eV.", "zero_point_term_to_add_eV": {"r²SCAN+rVV10": -0.04}}, {"quantity": "saddle's energy from the gas, for a later part of the step", "definition": "The energy of the saddle less that of the reactants apart. It's negative where the saddle lies below the gas's level.", "eV": {"r²SCAN+rVV10": -2.27, "CCSD(T) on a cluster": -2.04, "HSE06-D3(BJ)": -2.23, "rev-vdW-DF2": -2.04, "RPBE": -1.66, "ωB97M-V on a cluster": -2.13}, "agreement": "The slab's 3 methods with dispersion agree on the sign, and span 0.23 eV, or 10% of r²SCAN+rVV10's value. RPBE, without dispersion, has the same sign as r²SCAN+rVV10.", "zero_point_term_to_add_eV": {"r²SCAN+rVV10": 0.06}}, {"quantity": "reverse barrier, for a part of the step", "definition": "The energy of the saddle less that of the path's end.", "eV": {"r²SCAN+rVV10": 0.06, "CCSD(T) on a cluster": 0.11, "HSE06-D3(BJ)": 0.05, "rev-vdW-DF2": 0.07, "RPBE": 0.06, "ωB97M-V on a cluster": 0.1}, "agreement": "The slab's 3 methods with dispersion span 0.02 eV.", "zero_point_term_to_add_eV": {"r²SCAN+rVV10": -0.01}}, {"quantity": "reaction energy", "definition": "The energy of the path's end less that of the reactants apart. It's negative where the step releases energy. The product is the minimum in which this path ends, and may not be the lowest.", "eV": {"r²SCAN+rVV10": -2.33, "CCSD(T) on a cluster": -2.15, "HSE06-D3(BJ)": -2.28, "rev-vdW-DF2": -2.1, "RPBE": -1.72, "ωB97M-V on a cluster": -2.23}, "agreement": "The slab's 3 methods with dispersion agree on the sign, and span 0.23 eV, or 10% of r²SCAN+rVV10's value. RPBE, without dispersion, has the same sign as r²SCAN+rVV10.", "zero_point_term_to_add_eV": {"r²SCAN+rVV10": 0.07}}], "rate_constants": {"about": "log₁₀ of rates in s⁻¹ over one saddle at one site, by harmonic transition-state theory. Each takes its method's energies, and r²SCAN+rVV10's quantum vibrations of the atoms that the zero-point terms cover, with those under 50 cm⁻¹ raised to that. The spread is that of the methods with dispersion. It isn't the whole error, since tunnelling, other paths, anharmonic motion and the other atoms' entropy are left out. None is given where a barrier is too low for the theory, or from a molecule that the method binds by under 3kT. They haven't been checked against measurements, and aren't rates of growth or etching.", "tables": [{"of": "Backwards from the path's end over the saddle. That saddle is only a later part's, and an earlier one may lie higher.", "rates": [{"celsius": 400, "log10_per_second": {"r²SCAN+rVV10": 12.1, "CCSD(T) on a cluster": 11.7, "HSE06-D3(BJ)": 12.2, "rev-vdW-DF2": 12.0, "RPBE": 12.1, "ωB97M-V on a cluster": 11.8}, "spread_in_decades": 0.5}, {"celsius": 600, "log10_per_second": {"r²SCAN+rVV10": 12.2, "CCSD(T) on a cluster": 11.9, "HSE06-D3(BJ)": 12.3, "rev-vdW-DF2": 12.2, "RPBE": 12.2, "ωB97M-V on a cluster": 11.9}, "spread_in_decades": 0.4}, {"celsius": 800, "log10_per_second": {"r²SCAN+rVV10": 12.3, "CCSD(T) on a cluster": 12.0, "HSE06-D3(BJ)": 12.3, "rev-vdW-DF2": 12.2, "RPBE": 12.3, "ωB97M-V on a cluster": 12.1}, "spread_in_decades": 0.3}, {"celsius": 1000, "log10_per_second": {"r²SCAN+rVV10": 12.3, "CCSD(T) on a cluster": 12.1, "HSE06-D3(BJ)": 12.3, "rev-vdW-DF2": 12.3, "RPBE": 12.3, "ωB97M-V on a cluster": 12.1}, "spread_in_decades": 0.2}]}]}, "notes": ["HSE06-D3(BJ)'s values, and those on a cluster that build on them, are less sure, since the program warned of the surface before the step (dispersion reference change)."], "states": {"about": "All of these are r²SCAN+rVV10's, unless a key names another method. An atom's number is its place in the cell, and a bonded neighbour is any atom within about 1.3 times the sum of the covalent radii, which at a saddle can be a mere contact. Energies count from the surface before the step, with any arriving gas far away. An imaginary wavenumber is from DFT's curvature along a direction that the optimiser's model gave, so its size is a lower limit. Stiff vibrations are the harmonic ones above 1300 cm⁻¹, of the atoms around the reacting bonds alone. Bader's charges are left out where their basins were doubtful, and on a slab with covalent bonds between like atoms, where their signs can mislead. Löwdin's are on another scale, and are too positive by the electrons that their orbitals miss, as their mean shows. A slab's gap and edges are those of the whole thin slab at its k-points, surface states and underside included, so they aren't the material's own. Those points omit Γ, so they can overstate even the slab's gap, and serve only to compare states. Where a molecule has no bound empty level, its LUMO is a state of its box. The dipole is the whole cell's, and is positive where its positive end is on top.", "in_order": [{"state": "the surface before the step", "is": "a minimum", "bonded_neighbours_Å": {"Si11": "Si12 2.30, Si27 2.38, Si23 2.38", "Si12": "Si11 2.30, Si28 2.33, Si24 2.33"}, "loewdin_charges_e": {"Si11": -0.08, "Si12": 0.24, "mean of all atoms": 0.04}, "gap_eV": {"r²SCAN+rVV10": 1.18, "HSE06-D3(BJ)": 1.57}, "band_edges_from_the_vacuum_eV": {"r²SCAN+rVV10": {"highest_filled": -6.08, "lowest_empty": -4.9}, "HSE06-D3(BJ)": {"highest_filled": -6.34, "lowest_empty": -4.77}}, "dipole_e_Å": -1.12}, {"state": "the arriving gas", "is": "a molecule of BH₃", "lengths_Å": {"B159–H160": 1.19}, "stiff_vibrations_per_cm": [2560, 2691, 2692], "bonded_neighbours_Å": {"B159": "H161 1.19, H162 1.19, H160 1.19", "H160": "B159 1.19"}, "loewdin_charges_e": {"B159": 0.02, "H160": 0.06, "mean of all atoms": 0.05}, "homo_lumo_gap_eV": {"r²SCAN+rVV10": 6.27, "HSE06-D3(BJ)": 7.17}}, {"state": "the path's start", "is": "a minimum", "energy_eV": -2.31, "lengths_Å": {"B159–Si12": 2.04, "H160–Si11": 1.6, "B159–H160": 1.45}, "stiff_vibrations_per_cm": [1752, 2540, 2642], "bonded_neighbours_Å": {"Si11": "H160 1.60, B159 2.26, Si23 2.33, Si27 2.33, Si12 2.36", "Si12": "B159 2.04, Si28 2.34, Si24 2.34, Si11 2.36", "B159": "H162 1.20, H161 1.20, H160 1.45, Si12 2.04, Si11 2.26", "H160": "B159 1.45, Si11 1.60"}, "loewdin_charges_e": {"Si11": 0.31, "Si12": 0.16, "B159": -0.46, "H160": 0.1, "mean of all atoms": 0.04}, "gap_eV": {"r²SCAN+rVV10": 1.79, "HSE06-D3(BJ)": 2.23}, "dipole_e_Å": -1.12, "other_bonds_since_the_reactants": "Si11–B159 formed"}, {"state": "the saddle", "is": "a saddle", "energy_eV": -2.27, "lengths_Å": {"B159–Si12": 1.98, "H160–Si11": 1.52, "B159–H160": 1.87}, "angles_deg": {"H160–B159–Si12": 105, "B159–H160–Si11": 91}, "imaginary_wavenumber_per_cm": 286, "stiff_vibrations_per_cm": [2022, 2570, 2671], "bonded_neighbours_Å": {"Si11": "H160 1.52, Si27 2.34, Si23 2.34, Si12 2.42, B159 2.43", "Si12": "B159 1.98, Si28 2.35, Si24 2.35, Si11 2.42", "B159": "H162 1.19, H161 1.19, Si12 1.98, Si11 2.43", "H160": "Si11 1.52"}, "loewdin_charges_e": {"Si11": 0.23, "Si12": 0.19, "B159": -0.34, "H160": 0.04, "mean of all atoms": 0.04}, "gap_eV": {"r²SCAN+rVV10": 1.86, "HSE06-D3(BJ)": 2.32}, "dipole_e_Å": -1.11}, {"state": "the path's end", "is": "a minimum", "energy_eV": -2.33, "lengths_Å": {"B159–Si12": 1.95, "H160–Si11": 1.49, "B159–H160": 2.53}, "stiff_vibrations_per_cm": [2155, 2580, 2678], "bonded_neighbours_Å": {"Si11": "H160 1.49, Si23 2.35, Si27 2.35, Si12 2.48", "Si12": "B159 1.95, Si24 2.35, Si28 2.35, Si11 2.48", "B159": "H162 1.19, H161 1.19, Si12 1.95", "H160": "Si11 1.49"}, "loewdin_charges_e": {"Si11": 0.2, "Si12": 0.21, "B159": -0.27, "H160": 0.0, "mean of all atoms": 0.04}, "gap_eV": {"r²SCAN+rVV10": 1.86, "HSE06-D3(BJ)": 2.32}, "dipole_e_Å": -1.1}]}, "structures": {"about": "Positions in Å of the reacting groups and the atoms that hold them, with the vacuum along +z. The slab is periodic in its plane, so two bonded atoms may be printed a cell apart. The minima and saddles are r²SCAN+rVV10's.", "the path's start": "Si11 8.54 7.69 14.77; Si12 10.89 7.69 15.01; Si23 7.79 5.72 13.76; Si24 11.42 5.76 13.78; Si27 7.79 9.65 13.76; Si28 11.42 9.61 13.78; B159 9.74 7.69 16.69; H160 8.33 7.69 16.36; H161 9.72 8.73 17.28; H162 9.72 6.64 17.27", "the saddle": "Si11 8.45 7.69 14.87; Si12 10.87 7.69 15.00; Si23 7.80 5.74 13.76; Si24 11.42 5.76 13.78; Si27 7.80 9.64 13.76; Si28 11.42 9.61 13.78; B159 9.97 7.69 16.77; H160 8.14 7.69 16.36; H161 9.81 8.74 17.32; H162 9.81 6.65 17.33", "the path's end": "Si11 8.40 7.69 14.97; Si12 10.88 7.69 15.01; Si23 7.80 5.76 13.76; Si24 11.42 5.76 13.77; Si27 7.80 9.61 13.76; Si28 11.42 9.61 13.77; B159 10.29 7.69 16.87; H160 7.81 7.69 16.35; H161 10.06 8.73 17.41; H162 10.06 6.65 17.41"}, "notes_on_the_results": {"doubts": ["At the path's start B159–H160 parted already. No saddle was located for that, and one may lie higher."]}, "run_times": ["relaxations with the learned potential PET-MAD and D3(BJ) (158 atoms): 107 s on 8 vCPUs (AMD EPYC).", "search for the step's paths with the learned potential PET-MAD and D3(BJ) (162 atoms): 1,960 s on 16 vCPUs (Intel Xeon).", "r²SCAN+rVV10 relaxation in our DFT code, with the learned potential PET-MAD choosing the steps, 2 runs (158 to 162 atoms): 70 to 85 s each on 16 vCPUs (AMD EPYC).", "r²SCAN+rVV10 single point in our DFT code, with a search for lower electronic states, 5 runs (158 to 162 atoms): 145 to 183 s each on 16 vCPUs (AMD EPYC).", "r²SCAN+rVV10 relaxation of a molecule in our DFT code, with the learned potential PET-MAD choosing the steps (4 atoms): 18 s on 8 vCPUs (AMD EPYC).", "r²SCAN+rVV10 single point of a molecule in our DFT code, with a search for lower electronic states (4 atoms): 20 s on 8 vCPUs (AMD EPYC).", "r²SCAN+rVV10 search for saddles and their ends in our DFT code, with the learned potential PET-MAD choosing the steps (162 atoms): 792 s on 16 vCPUs (AMD EPYC).", "rev-vdW-DF2 single point of a molecule in our DFT code, with a search for lower electronic states (4 atoms): 9 s on 8 vCPUs (AMD EPYC).", "RPBE single point of a molecule in our DFT code, with a search for lower electronic states (4 atoms): 6 s on 8 vCPUs (AMD EPYC).", "HSE06-D3(BJ) single point of a molecule in our DFT code, with a search for lower electronic states (4 atoms): 12 s on 8 vCPUs (AMD EPYC).", "rev-vdW-DF2 single point in our DFT code, with a search for lower electronic states (158 atoms): 65 s on 16 vCPUs (AMD EPYC).", "RPBE single point in our DFT code, with a search for lower electronic states (158 atoms): 47 s on 16 vCPUs (AMD EPYC).", "HSE06-D3(BJ) single point in our DFT code, with a search for lower electronic states (158 atoms): 24 s on one H200.", "rev-vdW-DF2 single points on 3 structures in our DFT code, with a search for lower electronic states (162 atoms): 339 s on 16 vCPUs (AMD EPYC).", "RPBE single points on 3 structures in our DFT code, with a search for lower electronic states (162 atoms): 314 s on 16 vCPUs (AMD EPYC).", "HSE06-D3(BJ) single points on 3 structures in our DFT code, with a search for lower electronic states (162 atoms): 63 s on one H200.", "r²SCAN+rVV10 force constants by finite differences in our DFT code, 4 runs (158 to 162 atoms): 464 to 1,154 s each on 16 vCPUs (AMD EPYC).", "r²SCAN+rVV10 force constants by finite differences in our DFT code (4 atoms): 39 s on 8 vCPUs (AMD EPYC).", "single points of a molecule or a capped cluster in HSE06-D3(BJ), ωB97M-V, r²SCAN+rVV10, in a triple-zeta basis, in our DFT code, 5 runs (4 to 25 atoms): 3 to 48 s each on 8 vCPUs (AMD EPYC).", "CCSD(T) of a molecule or a capped cluster in a triple-zeta basis, with MP2 in a quadruple-zeta one, in our DFT code, 4 runs (21 to 25 atoms): 105 to 202 s each on 32 vCPUs (AMD EPYC, Intel Xeon).", "CCSD(T) of a molecule or a capped cluster in a triple-zeta basis, with MP2 in a quadruple-zeta one, in our DFT code (4 atoms): 4 s on 8 vCPUs (AMD EPYC)."]}